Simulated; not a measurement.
{"formula": "K3Zn2F7", "space_group": "I4/mmm", "property": "point defect", "of": {"defect": "interstitial K"}, "method": {"name": "r²SCAN supercell at one k-point, searched from several starting structures in PBEsol, relaxed in VASP, given its energies by single points in our DFT code, corrected for its size, and set against HSE06's band edges", "program": "VASP 6.6.1 for the supercells' structures, with our DFT code for their energies, our DFT code for the band edges and the permittivity, and pydefect 0.10.1 for the correction", "known_error": "This sort of defect wasn't checked systematically, but donors' levels deeper than 0.1 eV were 0.4 eV from measured ones on average, and anion vacancies' 0.6 eV; formation energies were 0.5 eV off for Schottky and Frenkel pairs, nearly all in halides, and a like calculation of neutral oxygen vacancies was 0.8 eV off. All those tests but the oxygen vacancies' had VASP's energies for the supercells, and not our DFT code's. The cells weren't relaxed again in our DFT code, which would usually change the energies only slightly."}, "notes": ["Charges from +1 to −1 were calculated, in a supercell of 108 atoms whose images lie 12.1 Å apart. There, at one mean-value k-point, away from Γ, VASP relaxed six defect structures with PBEsol, and then, with r²SCAN, the best at each charge that the defect held. A relaxation stops, often at its first step in the second functional, once it is predicted to gain under 4 meV more in the first or 8 meV in the second, and that gain is counted. One that runs out of steps may have up to 50 meV left. The size correction (after Kumagai and Oba) uses a static permittivity of 5.9 to 8.2 by axis.", "Only its likeliest places were calculated, so a lower one may have been missed. Only the nearest neighbours are listed, so longer bonds may be left out. HSE06 often makes so wide a gap too narrow, by a few tenths of an eV or, in the widest, by over 2 eV, so levels may lie further from one edge or both than is given, and one just inside the true gap may be missed. The edges' error also passes into the formation energies of charged states, and of those with a shallow or localised carrier.", "The remaining notes are on the crystal's structure and ground state.", "The gap of a halide in r²SCAN is typically 25 to 35% too narrow, by our tests."], "structure": {"cell": {"a": 4.05, "c": 21.085}, "sites": [["K", "2a", 0, 0, 0], ["K", "4e", 0, 0, 0.1844], ["Zn", "4e", 0, 0, 0.4035], ["F", "2b", 0, 0, 0.5], ["F", "4e", 0, 0, 0.3083], ["F", "8g", 0, 0.5, 0.0949]], "relaxed_in": "r²SCAN", "starting_structure": "a measured one from the Crystallography Open Database"}, "values": {"host_band_gap_eV": 6.63, "stable_charges": [1, 0], "transition_levels": [{"charges": "+1/0", "above_valence_band_eV": 6.5, "below_conduction_band_eV": 0.13, "kind": "shallow donor"}], "formation_energy_with_fermi_level_at_valence_band_top_eV": {"+1": -2.39, "0": 4.11}, "formation_energy_with_fermi_level_in_mid_gap_eV": 0.92, "growth_for_these_energies": {"favours_the_defect": "most", "chemical_potentials_from_elements_at_0_K_eV": {"K": -1.79}, "in_equilibrium_with": ["elemental Zn", "solid K₂ZnF₄ from the Materials Project"]}, "opposite_growth": {"chemical_potentials_from_elements_at_0_K_eV": {"K": -4.86}, "in_equilibrium_with": ["F₂ gas at 1000 K and 1 bar", "solid K₄Zn₃F₁₀ from Alexandria"], "adds_to_formation_energy_eV": 3.06}}, "ground_state": {"method": "r²SCAN", "program": "our DFT code", "energy_above_hull_meV_per_atom": 0, "magnetic_order": "none"}, "notes_on_the_results": {"notes": ["Aligned by the mean electrostatic potential, HSE06's valence-band top lies 1.32 eV below r²SCAN's, and its conduction-band bottom 0.42 eV above r²SCAN's, whose gap is 4.89 eV with the supercell's settings. Unless it is said below, a deep level stays put while those edges move, so its depth changes by that edge's shift.", "The formation energies and levels are from single points in our DFT code with r²SCAN, at the same k-point, on the structures that VASP relaxed: the perfect cell's and the defect's at a charge of +1. The elements' energies are our DFT code's too, as the chemical potentials are. The structures, the spins, the orbitals that decide which states count and the band masses are VASP's. So are r²SCAN's own gap and band edges above.", "The level (+1/0) is shallow: no deeper state of its electron was found by a search that began in PBEsol, and a hydrogen-like model with a calculated band mass of 0.51 free-electron masses binds it by roughly 0.13 eV.", "At a charge of +1, it has 6 F at 2.52 to 2.84 Å and 4 K at 2.83 to 2.87 Å.", "From its element at 0 K, whatever else that would form, it costs 1.79 eV less.", "F₂ is taken as no richer than at 1000 K and 1 bar, and all else is at 0 K. With the Fermi level less than 2.39 eV above the valence-band top its energy is below zero, so it would form until it had pushed the Fermi level back."]}, "run_times": {"this_property": ["Our DFT code, r²SCAN single point (12 atoms, 64 k-points): 5 s on 4 vCPUs (Intel Xeon 6975P-C).", "Our DFT code, HSE06 single point with band energies (12 atoms, 49 k-points, bands at 2 k-points): 28 s on 16 vCPUs (AMD EPYC).", "Our DFT code, r²SCAN single point with band energies (12 atoms, 147 k-points, bands at 4 k-points): 5 s on 4 vCPUs (Intel Xeon 6975P-C).", "Our DFT code, r²SCAN DFPT Γ-point phonons, permittivity and Born charges with their ground state (12 atoms, 64 k-points, further k-points of its own for the field's response): 53 s on 4 vCPUs (Intel Xeon 6975P-C).", "pydefect, finite-size charge corrections, 6 runs: 2 to 4 s each on 4 vCPUs, summing to 19 s.", "Our DFT code, r²SCAN single point, 2 runs (1 k-point): 36 s (108 atoms) and 50 s (109 atoms, charged cell) on 4 vCPUs (Intel Xeon).", "Its runs, timed or not, include those on the perfect crystal, and any on an element, but not those behind its hull of competing phases."]}}